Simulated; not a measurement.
{"fragment": "AlF", "formula": "AlF", "face": "Rh(211)", "about": "Part of a network of reactions for the thermal atomic layer deposition of Rh on itself. The slab was cut from the crystal at rev-vdW-DF2's lattice (a = 3.811 Å), and is 8.4 Å thick, with its lowest 50% of atoms held. It has (111) terraces three atoms wide, between (100) steps. In rev-vdW-DF2's tests of this slab with Cl, CO and an adatom, a finer k-mesh than the energies' moved an energy of adsorption by up to 0.02 eV (1.3%), a wider cell (where the site was the same) by 0.006 eV (0.4%), and more held layers by 0.03 eV (1.7%), where the percentages are of those energies' mean size. The clean slab has no moment in rev-vdW-DF2, but r²SCAN+rVV10 has a magnetic state that is 2 meV an atom lower, which isn't used.", "method": "Plane-wave PAW DFT. rev-vdW-DF2 made the structures and vibrations, from starts that learned potentials proposed, and r²SCAN+rVV10, optB88-vdW and RPBE are single points on those structures. optB88-vdW is close kin to rev-vdW-DF2, so their agreement shows little, and RPBE has no dispersion, so it binds large fragments too weakly. A star marks what is adsorbed. Each fragment is alone in its cell on a clean face, where a film that grows is crowded and rough. Energies are electronic, with no zero-point energy unless they say so. The slab is Rh72, with its lowest 36 atoms held, in a cell of 1.07 nm² by 25 Å, with a dipole correction. Its k-mesh is 2×2 shifted for structures and 3×3 for energies, which are extrapolated from a Gaussian smearing of 0.2 eV. Each energy had a search for lower electronic states. rev-vdW-DF2's also tested for a magnet, and the other methods have spin only where it found one. Free molecules and solids were relaxed in rev-vdW-DF2 too, in cells and meshes of their own, and each method has one cutoff for them and the slab. Atoms count as bonded within 1.22 times the sum of their covalent radii plus 0.1 Å, and hollows of different stacking aren't told apart. Wavenumbers are with the slab held still, so by the reduced mass the stretch of a bond to one of its atoms is too low, by up to about half where that atom is much the lighter.", "search": "The learned potential PET-MAD relaxed 40 starts, which were made by docking it at random sites. It then tried 16 changes to the lowest. Another learned potential relaxed 48 more starts. DFT relaxed 2 of the proposed structures.", "known_errors": ["Against 9 binding energies of H, O and small molecules on Ru, Rh and Ir, derived from measurements, the mean absolute error was 0.33 eV (29% of the mean size) in rev-vdW-DF2, 0.49 (43%) in r²SCAN+rVV10, 0.33 (29%) in optB88-vdW and 0.29 (25%) in RPBE. In rev-vdW-DF2, all of them were too strong. RPBE's error is mostly that of NH₃ and two alkanes, which it binds too weakly or not at all. In rev-vdW-DF2, 7 differences between them of over 0.2 eV (0.61 on average) were 25% off, and 100% had the right sign. So rev-vdW-DF2 missed our pass mark (0.2 eV and 25%, with differences under 50% off and 85% right in sign). Trends between faces are barely tested. No measured case had a halogen, a precursor or a large ligand, or was on Mo or a compound.", "In all 26 whole reactions that were checked against tabulated enthalpies (of metal halides, carbonyls and RuO₄), all four methods put the way from the gaseous precursor to the film too far uphill, by a mean 1.6 to 1.9 eV a molecule (47% to 57% of the mean size). Their spread doesn't show this error, and how it's shared among the steps is unknown.", "A random 75 early fragments were searched again, about three times as hard and from another seed. In rev-vdW-DF2 that found a state over 0.1 eV lower (3% of a mean formation energy) in 6 of them, by at most 0.8 eV. The larger ones among them had had about 50 to 65 starts on PET-MAD, where later ones have 112."], "adsorption_energy_eV": {"reaction": "AlF(g) → AlF*", "rev-vdW-DF2": -3.83, "r²SCAN+rVV10": -4.48, "optB88-vdW": -3.74, "RPBE": -3.4, "range": "1.08 eV, 28% of their mean size (0.74 eV without RPBE)", "signs": "agree"}, "formation_energy_eV": {"reaction": "Al(solid) + HF(g) → AlF* + 0.5 H2(g)", "rev-vdW-DF2": -3.78, "r²SCAN+rVV10": -4.03, "optB88-vdW": -3.9, "RPBE": -3.34, "range": "0.69 eV, 18% of their mean size (0.25 eV without RPBE)", "signs": "agree"}, "desorption": {"about": "Whole, by detailed balance with an ideal gas, assuming that every collision sticks with no barrier, on 15 sites a nm². It may react sooner. The adsorbate's atoms vibrate harmonically on a rigid slab, with imaginary modes and those under 50 cm⁻¹ raised to that, which understates the entropy of what is loosely bound.", "°C": [200, 300, 400], "rev-vdW-DF2_zero_point_change_on_adsorbing_eV": 0.05, "free_energy_of_adsorption_at_10_Pa_eV": {"rev-vdW-DF2": [-2.66, -2.42, -2.19], "r²SCAN+rVV10": [-3.31, -3.07, -2.84], "optB88-vdW": [-2.57, -2.34, -2.1], "RPBE": [-2.22, -1.99, -1.76]}, "log10_rate_constant_per_s": {"rev-vdW-DF2": [-24.2, -17.3, -12.4], "r²SCAN+rVV10": [-31.1, -23.0, -17.3], "optB88-vdW": [-23.3, -16.5, -11.8], "RPBE": [-19.6, -13.5, -9.2], "range": [11.5, 9.5, 8.1], "range_without_RPBE": [7.8, 6.5, 5.5]}}, "in_rev-vdW-DF2": {"bonded": "Al to 5 Rh", "bonds_to_the_slab_Å": {"Al1–Rh(s)": [2.54, 2.54, 2.62, 2.62, 2.77]}, "own_bonds_Å": {"Al1–F2": 1.67}, "bader_charge_e": 1.13, "bader_charges_e": {"Al1": 2.0, "F2": -0.88}, "work_function_eV": {"clean": 5.15, "with_it": 5.64}, "d_band_centre_of_the_bonded_atoms_when_clean_eV": -1.76, "largest_move_of_a_slab_atom_Å": 0.03, "wavenumbers_cm-1": "81 89 169 178 213 795", "poses_and_their_eV_above_it_on_the_structures_mesh": [["Al to 5 Rh", 0.0], ["Al to 4 Rh", 0.43]], "structure_Å": "Al1 0.00 0.00 0.77; F2 0.34 0.42 2.34; Rh(s) -0.96 0.99 -1.36; Rh(s) 1.16 -0.75 -1.36; Rh(s) 1.49 1.82 -0.69; Rh(s) -2.38 -0.78 0.01; Rh(s) -0.29 -2.49 0.01"}, "run_times": ["a search for a fragment's poses with the learned potential PET-MAD (74 atoms): 135 s on 16 vCPUs (Intel Xeon).", "relaxations with a learned potential, and not DFT (74 atoms): 6 s on one shared H100.", "rev-vdW-DF2 relaxation of a slab, 3 runs (72 to 74 atoms): 34 to 140 s each on 16 vCPUs (AMD EPYC, Intel Xeon).", "rev-vdW-DF2 single point on a slab, with a search for lower electronic states, 3 runs (72 to 74 atoms): 25 to 1,191 s each on 16 vCPUs (AMD EPYC, Intel Xeon).", "r²SCAN+rVV10 single point on a slab, with a search for lower electronic states, 2 runs (72 to 74 atoms): 122 to 149 s each on 16 vCPUs (AMD EPYC).", "optB88-vdW single point on a slab, with a search for lower electronic states, 2 runs (72 to 74 atoms): 38 to 106 s each on 16 vCPUs (AMD EPYC).", "RPBE single point on a slab, with a search for lower electronic states, 2 runs (72 to 74 atoms): 29 to 39 s each on 16 vCPUs (AMD EPYC).", "rev-vdW-DF2 force constants of an adsorbate by finite differences in the DFT code (74 atoms): 230 s on 16 vCPUs (Intel Xeon)."]}